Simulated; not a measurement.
{"series": "infrared bands: on several surfaces: BCl₃ binds at X–H and loses Cl as HCl", "what_changes": "the surface", "about": "These values are gathered from the members' own records, and the series may have further members that aren't given here. A pair of members is compared in the methods that have both. The methods disagree on it if two put it in opposite orders, each by more than any stated margin, and it's otherwise too close to tell if one is within that margin. Signs are counted likewise. A percentage is null where the mean size is within the margin. Agreement between methods doesn't show that they're right.", "quantities": [{"quantity": "the harmonic wavenumber of the highest heavy-atom stretch of Hal on M, after the step, in cm⁻¹", "methods_and_checks": [{"for": ["Si(100)-(2×1), with one H on each dimer atom"], "about": "Plane-wave PAW DFT on slabs in VASP 6.6.1, with each method's force constants at its own minimum, for the atoms around the named group alone. In the quantity's name, M stands for an added group's central atom, A for one of the face's own atoms other than C, N, O or a chalcogen, and Hal for a halogen. A mean is over r²SCAN+rVV10's modes of that motion, by our code's assignment, whatever their phase or intensity, so neither it nor a highest mode need be where a member's band peaks. The other methods' modes are matched to those. Anharmonicity, which these values lack, lowers a stretch of H by about 4%, or more if it's hydrogen-bonded. Against 31 measured bands of groups on semiconductors, r²SCAN+rVV10's wavenumbers (with anharmonicity for stretches of H, and otherwise harmonic) are a median 0.6% off, or 12 cm⁻¹, with 12 too high. 30 are within 6%, and the worst is 7% off. Of 23 differences of 20 cm⁻¹ or more between like bands, 23 have the right sign, and their median error is 30%. That passed our marks, which were a median of 2.5%, nine in ten within 6%, four signs in five, and differences to 50%."}, {"for": ["α-cristobalite SiO₂(101) with 4.9 single silanols per nm²"], "about": "Plane-wave PAW DFT on slabs in VASP 6.6.1, with each method's force constants at its own minimum, for the atoms around the named group alone. In the quantity's name, M stands for an added group's central atom, A for one of the face's own atoms other than C, N, O or a chalcogen, and Hal for a halogen. A mean is over r²SCAN+rVV10's modes of that motion, by our code's assignment, whatever their phase or intensity, so neither it nor a highest mode need be where a member's band peaks. The other methods' modes are matched to those. Anharmonicity, which these values lack, lowers a stretch of H by about 4%, or more if it's hydrogen-bonded. Against 27 measured bands of groups on oxides and nitrides, mostly as powders or films, r²SCAN+rVV10's wavenumbers (with anharmonicity for stretches of H, and otherwise harmonic) are a median 1.5% off, or 27 cm⁻¹, with 11 too high. 25 are within 6%, and the worst is 9% off. Of 24 differences of 20 cm⁻¹ or more between like bands, 19 have the right sign, and their median error is 60%. 2 more measured bands couldn't be matched with a calculated one. 1 hadn't finished, and couldn't turn the verdict. That missed our marks, which were a median of 2.5%, nine in ten within 6%, four signs in five, and differences to 50%."}], "members": [{"member": "Si(100)-(2×1), with one H on each dimer atom", "note": "Here it's the highest heavy-atom stretch of Cl on B.", "r²SCAN+rVV10": 879.0, "rev-vdW-DF2": 860.0, "PBEsol": 888.0}, {"member": "α-cristobalite SiO₂(101) with 4.9 single silanols per nm²", "note": "Here it's the highest heavy-atom stretch of Cl on B.", "r²SCAN+rVV10": 924.0, "rev-vdW-DF2": 906.0, "PBEsol": 922.0}], "agreement": {"margin": 10.0, "all methods": {"on_each_member's_sign": {"agree": 2, "disagree": 0}, "on_each_pair's_order": {"agree": 1, "disagree": 0}}, "rev-vdW-DF2 against r²SCAN+rVV10": {"on_each_member's_sign": {"agree": 2, "disagree": 0}, "on_each_pair's_order": {"agree": 1, "disagree": 0}, "mean_difference": -18.5, "mean_absolute_difference_as_percent_of_the_mean_size": 2.1, "mean_absolute_difference_in_changes_between_members_as_percent_of_their_mean_size": 2.2}, "PBEsol against r²SCAN+rVV10": {"on_each_member's_sign": {"agree": 2, "disagree": 0}, "on_each_pair's_order": {"agree": 1, "disagree": 0}, "mean_difference": 3.5, "mean_absolute_difference_as_percent_of_the_mean_size": 0.6, "mean_absolute_difference_in_changes_between_members_as_percent_of_their_mean_size": 24.4}}}]}